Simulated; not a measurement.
{"formula": "Ag4Au4Te", "space_group": "I4/mmm", "property": "Bader charges", "method": {"name": "r²SCAN, with Bader's analysis of the density", "program": "our DFT code", "known_error": "In our tests on over 100 crystals, our DFT code's and VASP's mean charges of an element differed by 0.01 e in the median, and by about 0.3 e at most, in perchlorates, where our DFT code's match a calculation with all the electrons."}, "notes": ["A Bader charge is not an oxidation state: in a salt it's usually smaller, and in an alloy it also counts how the atoms share the space.", "Our own script averages the atoms' charges, and gives any maximum of the density on a bond between two like atoms of a non-metal or metalloid to those atoms.", "Electrons between the atoms, as in an electride, count as an atom's unless the density has a maximum there.", "The values leave out spin–orbit coupling."], "structure": {"cell": {"a": 8.923, "c": 4.192}, "sites": [["Ag", "8h", 0.3264, 0.3264, 0], ["Au", "8i", 0.3375, 0, 0], ["Te", "2a", 0, 0, 0]], "relaxed_in": "r²SCAN", "starting_structure": "a calculated one from the Alexandria database"}, "values": {"mean_charges_e": {"Ag": 0.2, "Au": -0.2, "Te": -0.01}, "mean_basin_volumes_Å3": {"Ag": 16.6, "Au": 19.4, "Te": 23.1}}, "ground_state": {"method": "r²SCAN", "program": "our DFT code", "energy_above_hull_meV_per_atom": 92, "magnetic_order": "none"}, "run_times": {"this_property": ["Our DFT code, r²SCAN single point with Bader charges (9 atoms, 648 k-points): 18 s on 4 vCPUs (AMD EPYC)."]}}